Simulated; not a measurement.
{"formula": "Mg3Pd2Sn", "space_group": "Cmmm", "property": "electric field gradients and quadrupole couplings", "method": {"name": "r²SCAN", "program": "our DFT code", "known_error": "In our tests on 74 crystals, 83 quadrupole couplings of various elements lay typically 10% from the measured ones, and within 25% four times in five, though small ones can be far off."}, "notes": ["The gradients are for atoms at rest. Vzz is the tensor's principal value of largest size. A coupling is the size of eQVzz/h, for the isotope's tabulated quadrupole moment Q (Stone, IAEA, INDC(NDS)-0833, 2021). A site's number counts its element's sites in the structure's order.", "Spin–orbit coupling is left out, which can move the gradients at and beside Sn. In our tests it moved some heavy elements' by next to nothing, and Bi's in Bi₂Se₃ by over half.", "The gradient at Pd is what is left of large parts that cancel. In our repeats of gradients over 0.3 × 10²¹ V/m² that passed our other checks, our DFT code's and VASP's sizes differed by over a quarter at 3 of 36 sites of Pd and 12 of 55 of Pt."], "caution": "Some of these results are doubtful; see the notes after them.", "structure": {"cell": {"a": 4.354, "b": 13.162, "c": 3.712}, "sites": [["Mg", "2a", 0, 0, 0], ["Mg", "4j", 0, 0.178, 0.5], ["Pd", "4i", 0, 0.3364, 0], ["Sn", "2c", 0.5, 0, 0.5]], "relaxed_in": "r²SCAN", "starting_structure": "a calculated one from the Alexandria database"}, "values": {"sites": {"Mg1": {"Vzz_1e21_V_per_m2": -0.36, "asymmetry": 0.03, "Vzz_axis": "along a", "isotope": "25Mg", "quadrupole_coupling_size_MHz": 1.74, "highest_NQR_line_MHz": 0.521}, "Mg2": {"Vzz_1e21_V_per_m2": -0.87, "asymmetry": 0.45, "Vzz_axis": "along c", "isotope": "25Mg", "quadrupole_coupling_size_MHz": 4.16, "highest_NQR_line_MHz": 1.2}, "Pd": {"Vzz_1e21_V_per_m2": 4.43, "asymmetry": 0.42, "isotope": "105Pd", "quadrupole_coupling_size_MHz": 70.7, "highest_NQR_line_MHz": 20.5}, "Sn": {"Vzz_1e21_V_per_m2": 10.3, "asymmetry": 0.6}}}, "ground_state": {"method": "r²SCAN", "program": "our DFT code", "energy_above_hull_meV_per_atom": 70, "magnetic_order": "none"}, "notes_on_the_results": {"notes": ["At Mg1, a coarser mesh of k-points changes the gradient by 7%.", "At Pd and Sn, a coarser mesh of k-points may change the gradient by up to a quarter, or by 0.04 × 10²¹ V/m² where it is small.", "The remaining notes are on the crystal's structure and ground state.", "Another structure of this formula, one from Alexandria in space group P4/mmm, lies 28 meV per atom below the crystal."]}, "run_times": {"this_property": ["Our DFT code, r²SCAN single point with electric field gradients (6 atoms, 3,900 k-points): 10 s on 16 vCPUs (AMD EPYC).", "Our DFT code, r²SCAN single point with electric field gradients (6 atoms, 1,728 k-points): 46 s on 4 vCPUs (Intel Xeon).", "Together these used 5.7 vCPU-minutes."]}}